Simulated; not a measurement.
{"formula": "C12H36I4O6S6Zn", "space_group": "R-3", "property": "Bader charges", "method": {"name": "r²SCAN+rVV10, with Bader's analysis of the density", "program": "our DFT code", "known_error": "In our tests on over 100 crystals, our DFT code's and VASP's mean charges of an element differed by 0.01 e in the median, and by about 0.3 e at most, in perchlorates, where our DFT code's match a calculation with all the electrons."}, "notes": ["Sites are numbered by element in the order of the structure's list, and are given only where an element's atoms differ by 0.05 e or more.", "A Bader charge is not an oxidation state: in a salt it's usually smaller, and in an alloy it also counts how the atoms share the space.", "Our own script averages the atoms' charges, and gives any maximum of the density on a bond between two like atoms of a non-metal or metalloid to those atoms.", "The values leave out spin–orbit coupling.", "The remaining notes are on the crystal's structure and ground state.", "In a crystal of molecules, the gap in r²SCAN+rVV10 was typically 35 to 45% narrower than by G₀W₀ in our tests.", "With spin–orbit coupling a gap in r²SCAN+rVV10 is usually too narrow, so it needn't be nearer the real one than the gap without."], "values": {"mean_charges_e": {"Zn": 1.45, "H": 0.08, "C": -0.22, "O": -1.33, "S": 1.27, "I": -0.37}, "charges_of_unlike_sites_e": {"I1": -0.54, "I2": -0.19}, "mean_basin_volumes_Å3": {"Zn": 8.8, "H": 6.2, "C": 11.1, "O": 15.4, "S": 15.6, "I": 48.0}}, "structure": {"cell": {"a": 11.649, "c": 19.026}, "sites": [["Zn", "3a", 0, 0, 0], ["H", "18f", 0.0008, 0.3732, 0.2961], ["H", "18f", 0.0158, 0.7353, 0.1685], ["H", "18f", 0.0116, 0.7607, 0.651], ["H", "18f", 0.0136, 0.2486, 0.1949], ["H", "18f", 0.062, 0.613, 0.1898], ["H", "18f", 0.0501, 0.79, 0.3047], ["C", "18f", 0.0112, 0.6585, 0.9859], ["C", "18f", 0.0155, 0.3132, 0.1528], ["O", "18f", 0.0592, 0.1713, 0.0606], ["S", "18f", 0.044, 0.7874, 0.9244], ["I", "6c", 0, 0, 0.2505], ["I", "6c", 0, 0, 0.4234]], "relaxed_in": "r²SCAN+rVV10", "starting_structure": "a measured one from the Crystallography Open Database"}, "ground_state": {"method": "r²SCAN+rVV10", "program": "our DFT code", "energy_above_hull_meV_per_atom": 123, "magnetic_order": "none"}, "notes_on_the_results": {"notes": ["The remaining notes are on the crystal's structure and ground state.", "Its volume ends 7% smaller than in the measured structure from which it began. The calculation leaves out thermal and zero-point expansion."]}, "run_times": {"this_property": ["Our DFT code, r²SCAN+rVV10 single point with Bader charges (65 atoms, 4×4×4 k-mesh): 37 s on 16 vCPUs (Intel Xeon)."]}}